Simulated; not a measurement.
{"material": "amorphous SiO₂/largely crystalline HfO₂ with an oxide layer of 50% Ce and 50% Sr", "family": "dipole layers between amorphous silica and largely crystalline hafnia", "design": {"dopant": "Sr", "codopant": "Ce", "share": 50}, "added_cations_1e14_per_cm2": {"Ce": 3.63, "Sr": 3.63}, "method": "Learned potentials made this structure. NEP89 quenched the two films, and PET-MAD relaxed them, and then, with every mass set to 25 u, melted the middle of the stack at 5000 K, held it at 3200 K for 4.5 ps, cooled it to 1400 K in 9 ps and then to 100 K, and relaxed it. r²SCAN at 500 eV (PAW, Γ point, dipole correction) then relaxed it for up to 12 steps, towards 0.12 eV/Å. Atoms tagged 0 stayed where the potentials put them, and those tagged 2 moved as one body. The undoped stacks' and crystalline oxides' values were calculated beforehand in the DFT code, with the same PAW files. A threshold shift is the vacuum step of a blank, which is the same stack with a layer of HfO₂, less this stack's.", "check_against_measurements": "This method missed its check: for six elements, differences between mean shifts were 0.32 V off, where 0.25 was allowed and predicting no change gives 0.44. That supports a large change's direction, and not its size. The other quantities are unchecked. No measured shift was compared for Ce. Measured with Sr alone, in other stacks: the most negative of five caps of unknown dose (Kirsch et al., Applied Physics Letters, 2008), whose shifts were 0.25 to 0.6 V in size (Sivasubramani et al., VLSI Symposium 2007).", "limits": "There is no silicon channel, gate metal or fixed charge, and the layer was put at the interface by hand. The potentials have no explicit long-range electrostatics. PET-MAD's energies favour large dipoles more than r²SCAN's do, so it probably exaggerates differences between layers. The slab's free faces can set its gap. The melt's height is fixed by an assumed volume for each oxide, which the added thickness mostly repeats.", "note": "This is one small glass. Its step scatters from glass to glass by 0.6 to 1.2 V, depending on the layer, so only the mean of many is a prediction. A state's shares are as the DFT code divides it among the atoms, and another division would give other shares.", "zero_of_the_shifts": "The blank only adds HfO₂ to HfO₂, which should shift nothing, yet its vacuum step lies 0.26 ± 0.05 V from that of the stack with no layer, for an unknown cause. So the zero of these shifts is unsure by about that much, and those from the blank were mostly more negative than the measured ones.", "threshold_shift_of_all_cells_V": {"mean": -0.709, "standard_error": 0.071, "cells": 123, "mean_from_the_stack_with_no_layer": -0.44}, "r2SCAN": {"vacuum_step_hafnia_less_silica_eV": -0.054, "slab_gap_eV": 1.668, "highest_filled_state_shares": {"Si": 0.0, "O": 0.95, "Hf": 0.04, "Ce": 0.0, "Sr": 0.0}, "lowest_empty_state_shares": {"Si": 0.0, "O": 0.04, "Hf": 0.0, "Ce": 0.96, "Sr": 0.0}, "threshold_shift_V": -1.551, "largest_force_left_eV_per_angstrom": 0.109, "dopants": {"Ce": {"effective_coordination_number": 5.57, "oxygen_bond_angstrom": 2.246, "share_of_its_oxygens_on_Si": 0.33, "share_of_its_oxygens_on_Hf": 0.62}, "Sr": {"effective_coordination_number": 5.24, "oxygen_bond_angstrom": 2.515, "share_of_its_oxygens_on_Si": 0.47, "share_of_its_oxygens_on_Hf": 0.42}}, "Si_O_Si_bridges": 42, "oxygens_on_one_Si": 12, "O_O_bonds": 0}, "structure_from_the_learned_potentials": {"cell_angstrom": [10.5, 10.5, 30.0], "elements": "Si Si O O Si O O Si O Si Si Si O O O O Si Si O O O O Si O O O O O Si O Si O O O O O Si O Si O Si O O O O O O O O O Si O Si Si Si Si O Si O O O O O Si Si O O O O O O Si O Hf O Hf O O O O O O O O O Hf O Hf Hf O O O O O O Hf Hf O Hf Hf O O O O O O Hf Hf O Hf Hf Hf O O Hf O Hf O O Hf O Hf O O Hf Hf O Hf O O O O O O Hf O O O O Hf O Hf O O O O Ce O Sr O O Ce O O O Sr Sr O Ce O Ce O O Sr", "tags": "01100001000110100010110101011010010101101011100000010111000111101101010122212111112121121221121211112112222111212221222222221211222111221122111111111111111111111111", "positions_angstrom": [[4.136, 7.156, 6.694], [6.336, 7.866, 12.828], [7.716, 3.084, 11.763], [8.192, 3.64, 9.012], [0.783, 10.255, 6.346], [3.46, 0.611, 9.378], [5.888, 6.121, 8.913], [3.937, 6.424, 11.956], [10.328, 5.417, 8.291], [1.398, 2.364, 6.84], [1.23, 7.497, 6.265], [6.175, 2.58, 12.033], [2.476, 6.758, 12.583], [1.045, 3.868, 6.416], [2.888, 2.708, 10.772], [9.166, 0.664, 9.211], [3.33, 0.616, 7.771], [4.938, 7.411, 9.31], [5.217, 6.591, 12.985], [4.761, 0.127, 7.232], [4.877, 10.307, 14.421], [8.827, 5.23, 11.044], [5.347, 4.935, 7.891], [3.513, 0.472, 12.054], [4.253, 4.158, 8.8], [3.869, 4.916, 11.365], [7.31, 9.97, 7.447], [1.176, 6.311, 10.348], [8.927, 6.852, 11.221], [4.71, 5.647, 6.575], [8.655, 3.696, 10.556], [0.608, 2.029, 8.221], [0.932, 1.259, 5.711], [1.137, 0.793, 10.564], [3.703, 7.352, 8.253], [5.502, 2.88, 10.57], [5.804, 9.42, 7.515], [6.119, 1.006, 12.341], [8.157, 5.669, 16.95], [8.168, 1.87, 7.066], [10.483, 1.546, 9.651], [9.794, 10.191, 6.942], [6.897, 8.282, 14.243], [5.455, 9.065, 12.182], [3.656, 4.635, 15.226], [0.265, 6.257, 5.822], [1.03, 7.616, 7.895], [5.348, 8.243, 6.447], [2.071, 10.156, 7.364], [5.714, 8.797, 9.019], [7.937, 3.423, 7.439], [10.012, 2.796, 10.583], [8.584, 0.428, 7.689], [2.747, 1.063, 10.732], [4.135, 3.688, 10.329], [1.021, 6.168, 12.001], [6.418, 3.913, 7.262], [10.377, 4.962, 6.729], [2.784, 7.264, 5.837], [4.256, 7.39, 10.733], [0.792, 4.768, 12.727], [7.382, 7.334, 20.407], [8.982, 4.256, 16.925], [0.256, 6.779, 9.06], [4.951, 10.473, 12.814], [7.266, 2.862, 14.794], [2.973, 2.084, 7.141], [9.429, 7.452, 9.772], [0.846, 8.879, 5.495], [10.154, 7.088, 12.299], [8.918, 4.305, 6.484], [0.728, 1.764, 15.913], [3.568, 0.408, 24.441], [10.187, 7.406, 22.978], [6.054, 2.156, 22.677], [8.569, 5.667, 20.374], [6.051, 5.655, 22.685], [2.148, 7.368, 20.642], [7.373, 3.999, 20.372], [9.788, 1.996, 18.77], [9.917, 5.808, 18.915], [9.844, 9.156, 18.754], [0.802, 9.154, 22.685], [5.75, 0.513, 17.02], [0.8, 5.657, 22.691], [0.746, 7.437, 19.141], [4.588, 9.207, 18.938], [2.274, 2.157, 24.069], [5.898, 0.376, 19.159], [8.816, 3.905, 24.446], [8.777, 2.161, 22.482], [2.01, 5.826, 18.628], [1.951, 1.584, 14.881], [3.53, 2.163, 22.485], [7.399, 0.409, 20.599], [10.187, 3.906, 22.974], [6.165, 9.379, 15.839], [5.812, 3.536, 16.938], [3.227, 2.173, 20.407], [8.54, 2.167, 20.359], [6.052, 9.155, 22.682], [7.204, 5.698, 18.323], [0.936, 7.718, 16.933], [3.528, 9.154, 22.489], [3.565, 3.906, 24.444], [8.774, 5.655, 22.489], [2.273, 5.655, 24.074], [3.246, 9.176, 20.429], [1.87, 9.192, 18.917], [8.499, 9.147, 20.331], [2.273, 9.154, 24.073], [0.729, 0.392, 19.144], [8.816, 0.408, 24.436], [8.814, 7.406, 24.448], [7.522, 9.154, 24.07], [9.92, 7.485, 20.83], [10.19, 0.406, 22.969], [6.375, 3.905, 24.495], [3.525, 5.655, 22.488], [7.524, 2.157, 24.066], [3.565, 7.405, 24.442], [4.94, 0.406, 22.971], [6.377, 0.408, 24.495], [1.125, 3.904, 24.501], [3.299, 5.653, 20.334], [7.522, 5.654, 24.072], [9.919, 0.377, 20.796], [5.855, 3.905, 18.997], [1.127, 0.407, 24.496], [1.124, 7.408, 24.505], [6.374, 7.406, 24.498], [2.123, 0.431, 20.712], [2.0, 1.957, 18.743], [4.662, 0.416, 20.848], [4.936, 3.906, 22.97], [8.776, 9.152, 22.487], [4.629, 2.175, 18.944], [4.694, 7.393, 20.762], [0.802, 2.158, 22.682], [4.937, 7.404, 22.972], [4.671, 5.679, 18.767], [5.857, 7.525, 18.964], [7.103, 9.199, 18.764], [4.679, 3.959, 20.792], [9.862, 3.868, 20.79], [0.627, 0.435, 16.92], [9.873, 8.924, 16.419], [7.441, 5.592, 15.457], [3.172, 6.61, 16.665], [8.061, 10.101, 16.077], [9.759, 1.96, 15.259], [7.808, 2.015, 16.561], [2.155, 3.933, 20.417], [8.789, 7.161, 16.806], [5.436, 7.817, 16.845], [2.621, 3.31, 13.38], [9.343, 4.141, 14.276], [7.515, 7.414, 11.767], [0.615, 3.889, 18.668], [7.157, 2.115, 18.755], [5.687, 4.506, 14.962], [1.11, 3.2, 16.651], [5.225, 3.331, 13.089], [3.694, 1.885, 16.696]]}, "structure_after_r2SCAN": {"cell_angstrom": [10.5, 10.5, 30.0], "elements": "Si Si O O Si O O Si O Si Si Si O O O O Si Si O O O O Si O O O O O Si O Si O O O O O Si O Si O Si O O O O O O O O O Si O Si Si Si Si O Si O O O O O Si Si O O O O O O Si O Hf O Hf O O O O O O O O O Hf O Hf Hf O O O O O O Hf Hf O Hf Hf O O O O O O Hf Hf O Hf Hf Hf O O Hf O Hf O O Hf O Hf O O Hf Hf O Hf O O O O O O Hf O O O O Hf O Hf O O O O Ce O Sr O O Ce O O O Sr Sr O Ce O Ce O O Sr", "tags": "01100001000110100010110101011010010101101011100000010111000111101101010122212111112121121221121211112112222111212221222222221211222111221122111111111111111111111111", "positions_angstrom": [[4.136, 7.156, 6.694], [6.378, 7.946, 12.748], [7.724, 3.119, 11.723], [8.192, 3.64, 9.012], [0.783, 10.255, 6.346], [3.46, 0.611, 9.378], [5.888, 6.121, 8.913], [3.962, 6.458, 11.95], [10.328, 5.417, 8.291], [1.398, 2.364, 6.84], [1.23, 7.497, 6.265], [6.2, 2.589, 12.007], [2.503, 6.822, 12.566], [1.045, 3.868, 6.416], [2.894, 2.73, 10.753], [9.166, 0.664, 9.211], [3.33, 0.616, 7.771], [4.938, 7.411, 9.31], [5.259, 6.666, 12.946], [4.761, 0.127, 7.232], [4.91, 10.334, 14.33], [8.873, 5.248, 11.022], [5.347, 4.935, 7.891], [3.536, 0.479, 12.01], [4.253, 4.158, 8.8], [3.901, 4.946, 11.362], [7.31, 9.97, 7.447], [1.223, 6.362, 10.312], [8.947, 6.87, 11.19], [4.71, 5.647, 6.575], [8.678, 3.712, 10.544], [0.608, 2.029, 8.221], [0.932, 1.259, 5.711], [1.14, 0.797, 10.552], [3.703, 7.352, 8.253], [5.516, 2.887, 10.543], [5.804, 9.42, 7.515], [6.17, 1.009, 12.274], [8.289, 5.872, 16.717], [8.168, 1.87, 7.066], [10.484, 1.549, 9.652], [9.794, 10.191, 6.942], [6.996, 8.427, 14.107], [5.471, 9.101, 12.071], [3.773, 4.821, 15.049], [0.265, 6.257, 5.822], [1.03, 7.616, 7.895], [5.348, 8.243, 6.447], [2.071, 10.156, 7.364], [5.714, 8.797, 9.019], [7.937, 3.423, 7.439], [10.033, 2.814, 10.564], [8.584, 0.428, 7.689], [2.747, 1.084, 10.725], [4.152, 3.7, 10.335], [1.062, 6.232, 11.952], [6.418, 3.913, 7.262], [10.377, 4.962, 6.729], [2.784, 7.264, 5.837], [4.237, 7.411, 10.713], [0.849, 4.816, 12.622], [7.479, 7.538, 20.124], [9.117, 4.452, 16.699], [0.256, 6.779, 9.06], [4.978, 10.498, 12.733], [7.386, 3.024, 14.597], [2.973, 2.084, 7.141], [9.436, 7.468, 9.741], [0.846, 8.879, 5.495], [10.182, 7.125, 12.255], [8.918, 4.305, 6.484], [0.835, 1.894, 15.629], [3.648, 0.63, 24.155], [10.268, 7.628, 22.691], [6.134, 2.378, 22.391], [8.675, 5.873, 20.102], [6.132, 5.877, 22.398], [2.23, 7.574, 20.35], [7.463, 4.218, 20.116], [9.873, 2.206, 18.469], [10.004, 6.022, 18.625], [9.932, 9.366, 18.459], [0.883, 9.376, 22.399], [5.887, 0.738, 16.769], [0.881, 5.879, 22.404], [0.837, 7.64, 18.854], [4.683, 9.421, 18.658], [2.355, 2.379, 23.783], [5.991, 0.586, 18.916], [8.897, 4.127, 24.16], [8.858, 2.383, 22.195], [2.094, 6.022, 18.339], [2.075, 1.591, 14.645], [3.611, 2.385, 22.199], [7.488, 0.607, 20.328], [10.268, 4.128, 22.688], [6.29, 9.534, 15.712], [5.924, 3.717, 16.709], [3.303, 2.387, 20.127], [8.645, 2.378, 20.084], [6.133, 9.377, 22.396], [7.301, 5.886, 18.053], [1.049, 7.893, 16.644], [3.609, 9.376, 22.202], [3.646, 4.128, 24.157], [8.855, 5.877, 22.203], [2.354, 5.877, 23.788], [3.33, 9.388, 20.144], [1.958, 9.403, 18.633], [8.591, 9.351, 20.044], [2.354, 9.376, 23.786], [0.82, 0.603, 18.872], [8.897, 0.63, 24.15], [8.895, 7.628, 24.161], [7.603, 9.376, 23.784], [10.01, 7.708, 20.535], [10.271, 0.628, 22.682], [6.456, 4.127, 24.209], [3.606, 5.877, 22.201], [7.605, 2.379, 23.78], [3.646, 7.627, 24.156], [5.021, 0.628, 22.685], [6.458, 0.63, 24.209], [1.206, 4.126, 24.215], [3.373, 5.857, 20.058], [7.603, 5.876, 23.786], [10.001, 0.595, 20.504], [5.95, 4.112, 18.761], [1.208, 0.629, 24.209], [1.205, 7.63, 24.219], [6.455, 7.628, 24.212], [2.202, 0.648, 20.428], [2.086, 2.175, 18.447], [4.738, 0.63, 20.566], [5.017, 4.128, 22.684], [8.857, 9.374, 22.201], [4.724, 2.382, 18.678], [4.775, 7.61, 20.482], [0.883, 2.38, 22.396], [5.018, 7.626, 22.685], [4.762, 5.878, 18.502], [5.946, 7.718, 18.724], [7.193, 9.403, 18.463], [4.756, 4.169, 20.514], [9.956, 4.082, 20.484], [0.7, 0.617, 16.683], [9.995, 9.135, 16.149], [7.59, 5.769, 15.209], [3.284, 6.829, 16.415], [8.179, 10.318, 15.836], [9.869, 2.082, 14.971], [7.942, 2.146, 16.35], [2.23, 4.145, 20.117], [8.889, 7.371, 16.564], [5.537, 7.947, 16.623], [2.674, 3.45, 13.342], [9.472, 4.309, 14.169], [7.523, 7.426, 11.686], [0.707, 4.102, 18.348], [7.253, 2.325, 18.516], [5.815, 4.666, 14.788], [1.229, 3.369, 16.275], [5.222, 3.319, 13.046], [3.807, 2.074, 16.452]]}, "run_times": ["melt and quench of 2 cells with the learned potential PET-MAD, 64 runs (164 atoms): 2,319 to 6,924 s each on 4 vCPUs (AMD EPYC, Intel Xeon).", "r²SCAN relaxation, 128 runs (164 atoms): 512 to 8,379 s each on 16 vCPUs (AMD EPYC, Intel Xeon).", "HSE06 single point, 4 runs (164 atoms): 915 to 1,430 s each on 16 vCPUs (Intel Xeon)."]}